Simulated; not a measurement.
{"formula": "Zr2Ni3Ge", "space_group": "P6_3/mmc", "property": "orbital make-up of the electronic states", "method": {"name": "r²SCAN, with Löwdin's projections of the states", "program": "our DFT code", "known_error": "In our tests on 61 crystals, our DFT code and VASP agreed within 0.05 eV on a centre and 1 point on a share nine times in ten, but another choice of orbitals often changes a share by 10 to 60% of itself, and typically moves a centre by 0.1 eV, or by 0.3 for an early metal's d and 0.7 for a metal's p."}, "notes": ["Our DFT code projects the states on free atoms' orbitals, made orthogonal by Löwdin's method, and our own script averages over energy, so counts and shares are approximate.", "A shell's centre is the mean energy of the middle 80% of its filled states, over all its element's atoms, and its marks are the means around their 10% and 90% points. Its count includes its share of the bonds, so a formally empty shell has one too.", "Energies are from the Fermi level, and states are counted down to −12 eV, or −17 for Zr 4d, Ge 4s and Ge 4p. A shell may have gaps between its marks, so its centre is a mean and needn't be a level. Weight in a distant band can pull a mark far out, and the centre too.", "Densities of states are of both spins, and are converged to about 5%, except beside narrow peaks and in dips. Those at the Fermi level are averaged over about 0.1 eV, so beside a steep edge they take in its tail.", "The rest of the states lies in shells that aren't named, such as most elements' outer s, or in no orbital, as between the atoms. Most metals' empty p shells aren't projected on, so their neighbours' counts and shares take in part of that weight."], "structure": {"cell": {"a": 5.036, "c": 7.85}, "sites": [["Zr", "4f", "1/3", "2/3", 0.0544], ["Ni", "6h", 0.83, 0.66, 0.25], ["Ge", "2a", 0, 0, 0]], "relaxed_in": "r²SCAN", "starting_structure": "a calculated one from the Alexandria database"}, "values": {"filled_shells": {"Zr 4d": {"electrons_per_atom": 3.2, "centre_eV": -2.59, "lower_mark_eV": -5.4, "upper_mark_eV": -0.4}, "Ni 3d": {"electrons_per_atom": 8.8, "centre_eV": -2.36, "lower_mark_eV": -3.7, "upper_mark_eV": -1.1}, "Ge 4s": {"electrons_per_atom": 1.4, "centre_eV": -9.92, "lower_mark_eV": -10.8, "upper_mark_eV": -4.8}, "Ge 4p": {"electrons_per_atom": 3.3, "centre_eV": -4.09, "lower_mark_eV": -6.3, "upper_mark_eV": -1.1}}, "states_at_the_fermi_level_per_eV_per_atom": 0.77, "mean_states_per_eV_per_atom_in_ranges_from_the_fermi_level": {"−1.5 to 0 eV": 0.9, "−0.3 to 0 eV": 0.68, "0 to 0.3 eV": 1.12, "0 to 1.5 eV": 0.81}, "shares_at_the_fermi_level_percent": {"Zr 4d": 45, "Ni 3d": 38, "Ge 4p": 4, "Ge 4s": 1, "the rest": 12}, "states_at_the_fermi_level_per_eV_per_atom_of_its_element": {"Zr 4d": 1.04, "Ni 3d": 0.58, "Ge 4s": 0.04, "Ge 4p": 0.16}}, "ground_state": {"method": "r²SCAN", "program": "our DFT code", "energy_above_hull_meV_per_atom": 100, "magnetic_order": "none"}, "notes_on_the_results": {"notes": ["Within 1.5 eV of the Fermi level the density of states, per eV and atom and averaged over about 0.1 eV, is highest (2.37) at the lower end of that range. Within 1.5 eV of the Fermi level it is lowest (0.22) at +1.00 eV."]}, "run_times": {"this_property": ["Our DFT code, r²SCAN single point with density of states (12 atoms, 320 k-points, 2,025-point k-mesh for the density of states): 26 s on 16 vCPUs (Intel Xeon)."]}}